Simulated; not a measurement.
{"formula": "YZnB5O10", "space_group": "P2_1/c", "property": "electric field gradients and quadrupole couplings", "method": {"name": "r²SCAN", "program": "dft", "known_error": "In our tests on 74 crystals, 83 quadrupole couplings of various elements lay typically 10% from the measured ones, and within 25% four times in five, though small ones can be far off."}, "notes": ["The gradients are for atoms at rest. Vzz is the tensor's principal value of largest size. A coupling is the size of eQVzz/h, for the isotope's tabulated quadrupole moment Q (Stone, IAEA, INDC(NDS)-0833, 2021). A site's number counts its element's sites in the structure's order.", "The remaining notes are on the crystal's structure and ground state.", "The gap in r²SCAN is typically 20 to 30% too narrow, by our tests."], "caution": "Some of these results are doubtful; see the notes after them.", "structure": {"cell": {"a": 8.54, "b": 7.599, "c": 12.257, "beta": 130.39}, "sites": [["Y", "4e", 0.056, 0.1824, 0.2408], ["Zn", "4e", 0.4789, 0.5908, 0.8728], ["B", "4e", 0.085, 0.6756, 0.6034], ["B", "4e", 0.151, 0.6027, 0.9906], ["B", "4e", 0.28, 0.0315, 0.0573], ["B", "4e", 0.3366, 0.5734, 0.254], ["B", "4e", 0.4768, 0.1878, 0.9119], ["O", "4e", 0.0248, 0.732, 0.9769], ["O", "4e", 0.0967, 0.1086, 0.9212], ["O", "4e", 0.116, 0.5565, 0.871], ["O", "4e", 0.1865, 0.7021, 0.2249], ["O", "4e", 0.2349, 0.5308, 0.6506], ["O", "4e", 0.3056, 0.532, 0.1219], ["O", "4e", 0.3118, 0.0927, 0.801], ["O", "4e", 0.3286, 0.6249, 0.5094], ["O", "4e", 0.4225, 0.1521, 0.4303], ["O", "4e", 0.4577, 0.1483, 0.1396]], "relaxed_in": "r²SCAN", "starting_structure": "a calculated one from the Open Quantum Materials Database"}, "values": {"sites": {"Y": {"Vzz_1e21_V_per_m2": -12.5, "asymmetry": 0.54}, "Zn": {"Vzz_1e21_V_per_m2": 4.62, "asymmetry": 0.52, "isotope": "67Zn", "quadrupole_coupling_size_MHz": 13.6, "highest_NQR_line_MHz": 3.9}, "B1": {"Vzz_1e21_V_per_m2": 0.181, "asymmetry": 0.81, "Vzz_axis": "at 31° to its shortest bond (to O)", "isotope": "11B", "quadrupole_coupling_size_MHz": 0.178, "highest_NQR_line_MHz": 0.098}, "B2": {"Vzz_1e21_V_per_m2": 2.54, "asymmetry": 0.34, "Vzz_axis": "at 88° to its shortest bond (to O)", "isotope": "11B", "quadrupole_coupling_size_MHz": 2.49, "highest_NQR_line_MHz": 1.27}, "B3": {"Vzz_1e21_V_per_m2": -0.33, "asymmetry": 0.4, "Vzz_axis": "at 23° to its shortest bond (to O)", "isotope": "11B", "quadrupole_coupling_size_MHz": 0.319, "highest_NQR_line_MHz": 0.164}, "B4": {"Vzz_1e21_V_per_m2": 0.39, "asymmetry": 0.42, "Vzz_axis": "towards a neighbouring O", "isotope": "11B", "quadrupole_coupling_size_MHz": 0.381, "highest_NQR_line_MHz": 0.196}, "B5": {"Vzz_1e21_V_per_m2": 2.61, "asymmetry": 0.17, "Vzz_axis": "at 90° to its shortest bond (to O)", "isotope": "11B", "quadrupole_coupling_size_MHz": 2.56, "highest_NQR_line_MHz": 1.29}, "O1": {"Vzz_1e21_V_per_m2": 8.22, "asymmetry": 0.46, "isotope": "17O", "quadrupole_coupling_size_MHz": 5.09, "highest_NQR_line_MHz": 1.47}, "O2": {"Vzz_1e21_V_per_m2": 8.45, "asymmetry": 0.56, "isotope": "17O", "quadrupole_coupling_size_MHz": 5.23, "highest_NQR_line_MHz": 1.49}, "O3": {"Vzz_1e21_V_per_m2": 5.38, "asymmetry": 0.95, "isotope": "17O", "quadrupole_coupling_size_MHz": 3.33, "highest_NQR_line_MHz": 0.888}, "O4": {"Vzz_1e21_V_per_m2": 8.4, "asymmetry": 0.82, "isotope": "17O", "quadrupole_coupling_size_MHz": 5.2, "highest_NQR_line_MHz": 1.42}, "O5": {"Vzz_1e21_V_per_m2": -8.16, "asymmetry": 0.79, "isotope": "17O", "quadrupole_coupling_size_MHz": 5.05, "highest_NQR_line_MHz": 1.38}, "O6": {"Vzz_1e21_V_per_m2": -7.56, "asymmetry": 0.85, "isotope": "17O", "quadrupole_coupling_size_MHz": 4.68, "highest_NQR_line_MHz": 1.27}, "O7": {"Vzz_1e21_V_per_m2": 7.6, "asymmetry": 0.45, "isotope": "17O", "quadrupole_coupling_size_MHz": 4.71, "highest_NQR_line_MHz": 1.36}, "O8": {"Vzz_1e21_V_per_m2": 8.21, "asymmetry": 0.42, "isotope": "17O", "quadrupole_coupling_size_MHz": 5.08, "highest_NQR_line_MHz": 1.48}, "O9": {"Vzz_1e21_V_per_m2": -5.6, "asymmetry": 0.57, "isotope": "17O", "quadrupole_coupling_size_MHz": 3.47, "highest_NQR_line_MHz": 0.985}, "O10": {"Vzz_1e21_V_per_m2": -10.2, "asymmetry": 0.65, "isotope": "17O", "quadrupole_coupling_size_MHz": 6.29, "highest_NQR_line_MHz": 1.76}}}, "ground_state": {"method": "r²SCAN", "program": "dft", "energy_above_hull_meV_per_atom": 0, "magnetic_order": "none"}, "notes_on_the_results": {"notes": ["By Löwdin's projections, B2's p orbital along the axis of Vzz holds 0.53 electrons, and the two across it 0.63 each on average; B4's p orbital along the axis of Vzz holds 0.58 electrons, and the two across it 0.59 each on average; B5's p orbital along the axis of Vzz holds 0.52 electrons, and the two across it 0.63 each on average. These counts move charge from anions to cations, so they compare only between sites with like neighbours, and to about 0.03 electron. In our tests an imbalance of under 0.2 electron followed the gradient poorly.", "Where the asymmetry is near 1, Vzz's sign and axis say little."]}, "run_times": {"this_property": ["r²SCAN single point with electric field gradients (68 atoms, 72 k-points): 27 s on 16 vCPUs (AMD EPYC).", "r²SCAN single point (68 atoms, 72 k-points): 42 s on 16 vCPUs (AMD EPYC).", "Together these used 18 vCPU-minutes."]}}